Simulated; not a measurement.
{"formula": "LiGaGe", "space_group": "P6_3mc", "property": "relaxed structure and formation energy", "method": {"name": "r²SCAN", "program": "dft", "known_error": "On alloys and other crystals with few anions or none in our tests, it missed measured formation enthalpies by 0.05 eV per atom and volumes by 1.5% on average. Its competing phases and elements may have used one too. Put on one zero, their energies agreed within 0.13 meV per atom in nine of ten, but about one magnetic run in fifty ended in another state."}, "notes": ["A learned potential took the relaxation's first steps, and DFT finished it. No distortion of lower symmetry was looked for, except any that an order of spins or orbitals brings, so the crystal may be unstable against one.", "The hull is built from a list of measured and predicted phases of these elements, in the same method. Most of those were relaxed by a learned potential and then loosely by DFT, which in a few left the potential's cell as it was.", "The formation energy is relative to bcc Li, α-Ga and diamond Ge.", "A real form can lie above another if it is made at high pressure or temperature. DFT can also misrank two forms, as r²SCAN puts rutile above anatase, and hcp Co above bcc."], "caution": "Some of these results are doubtful; see the notes after them.", "structure": {"cell": {"a": 4.171, "c": 6.792}, "sites": [["Li", "2a", 0, 0, 0], ["Ga", "2b", "1/3", "2/3", 0.2009], ["Ge", "2b", "1/3", "2/3", 0.8164]], "relaxed_in": "r²SCAN", "before_relaxation": {"source": "a measured one from the Crystallography Open Database", "space_group": "P6_3mc", "cell": {"a": 4.175, "c": 6.783}, "sites": [["Li", "2a", 0, 0, 0], ["Ga", "2b", "1/3", "2/3", 0.188], ["Ge", "2b", "1/3", "2/3", 0.803]]}}, "values": {"formation_energy_eV_per_atom": -0.318, "energy_above_hull_meV_per_atom": 9, "cohesive_energy_eV_per_atom": 3.08, "band_gap_eV": 0.0, "states_at_fermi_level_per_eV_per_atom": 0.01, "unenhanced_sommerfeld_coefficient_mJ_per_K2_per_mol_of_atoms": 0.02, "density_g_per_cm3": 4.85, "volume_Å3_per_atom": 17.05, "magnetic_order": "none", "dimensions_of_bonding": 3, "is_polar": true, "nearest_neighbours_Å": {"Ga–Ge": 2.53, "Li–Ge": 2.71}, "neighbours": {"Li": "6 Ge (3 at 2.71 and 3 at 3.23 Å), 6 Ga (3 at 2.77 and 3 at 3.15 Å) and 2 Li at 3.40 Å", "Ga": "4 Ge (3 at 2.53 and 1 at 2.61 Å) and 6 Li (3 at 2.77 and 3 at 3.15 Å)", "Ge": "4 Ga (3 at 2.53 and 1 at 2.61 Å) and 6 Li (3 at 2.71 and 3 at 3.23 Å)"}, "lowest_mixture_of_other_formulas": [{"formula": "Li11Ga12", "space_group": "Pm", "share_of_atoms": 0.639, "formation_energy_eV_per_atom": -0.379, "structure_is_from": "our own calculations"}, {"formula": "Ge", "share_of_atoms": 0.306}, {"formula": "LiGe", "space_group": "I4_1/a", "share_of_atoms": 0.056, "formation_energy_eV_per_atom": -0.302, "structure_is_from": "the Materials Project"}], "energy_above_that_mixture_meV_per_atom": -59}, "measured": ["Measured at an unlisted temperature: a = 4.175 Å and c = 6.783 Å (Bockelmann and Schuster, Zeitschrift für anorganische und allgemeine Chemie 410, 233, 1974; COD 1534280). The relaxed volume is 0.1% smaller. In the measured cell, the relaxed fractional coordinates put every atom within 0.06 Å of its measured place.", "Measured: density 4.84 g/cm³ (hexagonal, from lattice constants).", "Measured: volume 17.07 Å³/atom (diffraction)."], "notes_on_the_results": {"notes": ["The states at the Fermi level are averaged over about 0.1 eV. The mesh of k-points doesn't resolve so few, so they and the Sommerfeld coefficient are only rough.", "The crystal lies 9 meV per atom above another structure of this formula, one built by analogy with a form of LiAlGe, in space group F-43m. That structure has a formation energy of −0.328 eV per atom and 17.6 Å³ per atom, and is listed with 3 atoms in its primitive cell. On its own mesh of k-points, that structure's gap is 0.4 eV in r²SCAN (a full calculation, which looks between those k-points, may find it up to 1 eV narrower, or closed).", "The relaxed crystal is itself among the listed phases, one from the Materials Project, and the Materials Project or the COD lists a sample in its space group.", "No moments survive from a start with parallel spins.", "It has no gap, as the valence and conduction bands overlap, by at least 0.08 eV.", "Its bands, in r²SCAN, touch or overlap only slightly, and that functional can close a real gap."]}, "run_times": {"relaxation_and_ground_state": ["r²SCAN single point, 4 runs (6 atoms): from 7 s (486 k-points, light settings) to 15 s (1,152 k-points) on 4 vCPUs (AMD EPYC), summing to 45 s.", "r²SCAN relaxation (6 atoms, 486 k-points, 5 steps): 16 s on 4 vCPUs (AMD EPYC).", "r²SCAN single point with band energies, 3 runs (6 atoms, 600 k-points): from 9 s (bands at 6 k-points) to 19 s (bands at 189 k-points) on 4 vCPUs (AMD EPYC), summing to 39 s.", "r²SCAN single point with band energies (6 atoms, 600 k-points, bands at 504 k-points): 10 s on 16 vCPUs (AMD EPYC).", "Together these used 9.3 vCPU-minutes."]}}